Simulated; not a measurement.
{"formula": "Ba3FeTc2O9", "space_group": "P-3m1", "property": "magnetic ground state among collinear orders", "method": {"name": "r²SCAN+U (U = 2.5 eV on Fe)", "program": "dft", "known_error": "On oxides and halides with a U in our tests, it told rightly whether a magnet has a net moment or is an antiferromagnet in 158 of 184, missed measured ordered moments by 0.3 μB on average, and gave an order to 10 of 11 that really have none. Its competing phases and elements may have used any of our builds. Put on one zero, their energies agreed within 0.13 meV per atom in nine of ten, but about one magnetic run in fifty ended in another state."}, "notes": ["The moments are spins alone, and a site's is that within a sphere whose radius is about 0.4 of its atom's shortest bond. That holds only a third to three quarters of a 4d or 5d ion's spin."], "caution": "Some of these results are doubtful; see the notes after them.", "structure": {"cell": {"a": 5.686, "c": 6.967}, "sites": [["Ba", "1a", 0, 0, 0], ["Ba", "2d", "1/3", "2/3", 0.3362], ["Fe", "1b", 0, 0, 0.5], ["Tc", "2d", "1/3", "2/3", 0.8309], ["O", "3e", 0.5, 0, 0], ["O", "6i", 0.1696, 0.8304, 0.6705]], "relaxed_in": "r²SCAN+U (U = 2.5 eV on Fe)", "starting_structure": "a calculated one from the Alexandria database"}, "values": {"magnetic_order": "antiferromagnetic", "kind_of_order_is_decided_in_this_method": true, "net_moment_μB_per_formula_unit": 0.0, "site_moments_μB": {"Fe": [3.95, -3.95], "Tc": [1.17, -1.17]}, "list_of_orders": [{"order": "the ground state's order (spins opposed in all of the Fe–Tc pairs at 4.02 Å and all of the Tc–Tc pairs at 4.06 Å)", "energy_meV_per_magnetic_atom": -171}, {"order": "spins opposed in half of the Fe–Tc pairs at 4.02 Å and all of the Tc–Tc pairs at 4.06 Å", "energy_meV_per_magnetic_atom": -129}, {"order": "spins opposed in 2/3 of the Fe–Tc pairs at 4.02 Å and 2/3 of the Tc–Tc pairs at 4.06 Å", "energy_meV_per_magnetic_atom": -129}, {"order": "Fe opposed to Tc (spins opposed in all of the Fe–Tc pairs at 4.02 Å and none of the Tc–Tc pairs at 4.06 Å)", "energy_meV_per_magnetic_atom": -76}, {"order": "parallel spins", "energy_meV_per_magnetic_atom": 0}]}, "ground_state": {"method": "r²SCAN+U", "program": "dft", "energy_above_hull_meV_per_atom": 0}, "notes_on_the_results": {"notes": ["By their coarse meshes of k-points, the list's energies can be several meV off.", "Spins are opposed in all of the Fe–Tc pairs at 4.01 Å and in all of the Tc–Tc pairs at 4.04 Å. The spins form alternating (001) layers, 2.4 Å apart. The pairs that O bridges at over 140° are Fe–O–Tc at 4.01 Å (179°), all opposed; and Tc–O–Tc at 4.04 Å (180°), all opposed.", "This is the lowest state found from 14 collinear starts. The list's distances and energies, per Fe or Tc atom, are from rougher runs with fewer k-points, on the structure relaxed from parallel spins. With the two compared states relaxed and with the full k-points, this state lies 180 meV per Fe or Tc atom below parallel spins. The list leaves out further states, from −113 up.", "The electrons with a U may settle in several states, and this is the lowest that a search found in this cell.", "The ground state's Fermi level lies about 0.2 eV below a gap of about 1.1 eV, with 2 holes between them for every 30 atoms.", "The crystal comes out as a metal with its U, which suits insulators: a U favours moments, and an order of charges or orbitals that would open a gap can be missed."]}}